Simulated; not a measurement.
{"formula": "ZnSe", "space_group": "P6_3mc", "property": "electric field gradients and quadrupole couplings", "method": {"name": "r²SCAN", "program": "dft", "known_error": "In our tests on 74 crystals, 83 quadrupole couplings of various elements lay typically 10% from the measured ones, and within 25% four times in five, though small ones can be far off."}, "notes": ["The gradients are for atoms at rest. Vzz is the tensor's principal value of largest size. A coupling is the size of eQVzz/h, for the isotope's tabulated quadrupole moment Q (Stone, IAEA, INDC(NDS)-0833, 2021). A site's number counts its element's sites in the structure's order.", "The remaining notes are on the crystal's structure and ground state.", "A crystal with this formula and space group has been made, but this one began from another, predicted structure, and needn't have the same arrangement of atoms.", "The gap in r²SCAN is typically 20 to 30% too narrow, by our tests."], "structure": {"cell": {"a": 4.004, "c": 13.112}, "sites": [["Zn", "2a", 0, 0, 0], ["Zn", "2b", "1/3", "2/3", 0.2498], ["Se", "2a", 0, 0, 0.187], ["Se", "2b", "1/3", "2/3", 0.4374]], "relaxed_in": "r²SCAN", "starting_structure": "a calculated one from the Alexandria database"}, "values": {"sites": {"Zn1": {"Vzz_1e21_V_per_m2": 0.066, "asymmetry": 0.0, "Vzz_axis": "along c (towards a neighbouring Se)", "isotope": "67Zn", "quadrupole_coupling_size_MHz": 0.193, "highest_NQR_line_MHz": 0.058}, "Zn2": {"Vzz_1e21_V_per_m2": -0.031, "asymmetry": 0.0, "Vzz_axis": "along c (towards a neighbouring Se)", "isotope": "67Zn", "quadrupole_coupling_size_MHz": 0.093, "highest_NQR_line_MHz": 0.028}, "Se1": {"Vzz_1e21_V_per_m2": 0.23, "asymmetry": 0.0}, "Se2": {"Vzz_1e21_V_per_m2": 0.47, "asymmetry": 0.0}}}, "ground_state": {"method": "r²SCAN", "program": "dft", "energy_above_hull_meV_per_atom": 0, "magnetic_order": "none"}, "run_times": {"this_property": ["r²SCAN single point with electric field gradients (8 atoms, 243 k-points): 10 s on 4 vCPUs (AMD EPYC)."]}}